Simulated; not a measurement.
{"formula": "Na2TeBr6", "space_group": "R-3", "property": "relaxed structure and formation energy", "method": {"name": "r²SCAN+rVV10", "program": "dft", "known_error": "On layered crystals in our tests, it missed measured formation enthalpies by 0.08 eV per atom and volumes by 1.9% on average. Its competing phases and elements may have used any of our builds. Put on one zero, their energies agreed within 0.13 meV per atom in nine of ten, but about one magnetic run in fifty ended in another state."}, "notes": ["A learned potential took the relaxation's first steps, and DFT finished it. No distortion of lower symmetry was looked for, except any that an order of spins or orbitals brings, so the crystal may be unstable against one.", "The values with spin–orbit coupling rest on a further run, with no atom moved. All the others leave it out.", "The hull is built from a list of measured and predicted phases of these elements, in the same method. Most of those were relaxed by a learned potential and then loosely by DFT, which in a few left the potential's cell as it was.", "The formation energy is relative to bcc Na, trigonal Te and solid Br₂.", "The gap of a halide in r²SCAN+rVV10 is typically 25 to 35% too narrow, by our tests.", "With spin–orbit coupling a gap in r²SCAN+rVV10 is usually too narrow, so it needn't be nearer the real one than the gap without."], "values": {"formation_energy_eV_per_atom": -1.024, "energy_above_hull_meV_per_atom": 0, "cohesive_energy_eV_per_atom": 2.54, "band_gap_eV": 2.77, "gap_is_direct": false, "least_direct_gap_eV": 2.91, "density_g_per_cm3": 3.94, "volume_Å3_per_atom": 30.56, "magnetic_order": "none", "formation_energy_with_spin_orbit_eV_per_atom": -1.017, "band_gap_with_spin_orbit_eV": 2.49, "least_direct_gap_with_spin_orbit_eV": 2.64, "dimensions_of_bonding": 2, "is_polar": false, "nearest_neighbours_Å": {"Te–Br": 2.73, "Na–Br": 2.93}, "neighbours": {"Na": "6 Br (3 at 2.93 and 3 at 2.95 Å) [NaBr₆ octahedron, angles 82 to 98°]", "Te": "6 Br at 2.73 Å [TeBr₆ octahedron]", "Br": "1 Te at 2.73 Å and 2 Na at 2.93 and 2.95 Å"}, "lowest_mixture_of_other_formulas": [{"formula": "TeBr4", "space_group": "C2/c", "share_of_atoms": 0.556, "formation_energy_eV_per_atom": -0.4, "structure_is_from": "the Materials Project"}, {"formula": "NaBr", "space_group": "Fm-3m", "share_of_atoms": 0.444, "formation_energy_eV_per_atom": -1.8, "structure_is_from": "the Materials Project"}], "energy_above_that_mixture_meV_per_atom": -2}, "structure": {"cell": {"a": 7.161, "c": 18.58}, "sites": [["Na", "6c", 0, 0, 0.3254], ["Te", "3a", 0, 0, 0], ["Br", "18f", 0.0164, 0.3187, 0.0851]], "relaxed_in": "r²SCAN+rVV10", "before_relaxation": {"source": "a calculated one, made by putting other elements into a structure from the Materials Project or the Crystallography Open Database and relaxing it with the learned potential PET-OMat", "space_group": "R-3", "cell": {"a": 7.383, "c": 20.922}, "sites": [["Na", "6c", 0, 0, 0.3298], ["Te", "3a", 0, 0, 0], ["Br", "18f", 0.0089, 0.3092, 0.0755]]}}, "notes_on_the_results": {"notes": ["Through its 6 Br, Na shares edges with 3 Na and 3 Te. Through its 6 Br, Te shares edges with 6 Na.", "The strongest bonds, judged by their lengths, form layers, and the shortest contact between those is Br–Br at 3.86 Å.", "Another structure of this formula, one built by analogy with a form of K₂TeBr₆, in space group P2_1/c, lies 6 meV per atom above the crystal.", "The relaxed crystal is itself among the listed phases, one from our own calculations.", "No moments survive from a start with parallel spins.", "The band gap is indirect, from a point near k = (0, 0, 1) to the zone-boundary point k = (0.5, 0, 0.5). The least direct gap lies at a point near k = (0.28, 0.06, 0.39). Here k is in the reciprocal axes of the conventional cell."]}, "run_times": {"relaxation_and_ground_state": ["r²SCAN+rVV10 single point, 2 runs (9 atoms): 5 s (3×3×3 k-mesh) and 10 s (50 k-points, spin-polarised) on 4 vCPUs (AMD EPYC).", "r²SCAN+rVV10 relaxation, 2 runs (9 atoms): 7 s (50 k-points, 7 steps) and 7 s (162 k-points, 2 steps) on 16 vCPUs (AMD EPYC).", "r²SCAN+rVV10 single point with band energies, 2 runs (9 atoms, 50 k-points): 8 s (bands at 42 k-points) and 9 s (bands at 30 k-points) on 4 vCPUs (AMD EPYC).", "r²SCAN+rVV10+SOC single point with band energies, 2 runs (9 atoms, 3×3×3 k-mesh): 5 s (bands at 10 k-points) and 6 s (with a search for the band edges over many further k-points) on 16 vCPUs (AMD EPYC).", "Together these used 8.8 vCPU-minutes."]}}